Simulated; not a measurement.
{"series": "Crystals of Ce with 3 ligands bound by 2 N", "what_changes": "the ligands, or the crystal's form", "about": "These values are gathered from the members' own records, and the series may have further members that aren't given here. A pair of members is compared in the methods that have both. The methods disagree on it if two put it in opposite orders, each by more than any stated margin, and it's otherwise too close to tell if one is within that margin. Signs are counted likewise. A percentage is null where the mean size is within the margin. Agreement between methods doesn't show that they're right.", "quantities": [{"quantity": "the static energy of sublimation, in kJ/mol", "methods_and_checks": ["Plane-wave PAW DFT in VASP 6.6.1, at 520 eV, without spin–orbit coupling. rev-vdW-DF2 relaxed the crystal, with its cell and in its starting symmetry unless a mode at Γ proved clearly unstable, and the free molecule. r²SCAN-D4, r²SCAN+rVV10 and, in all but the dearest crystals, PBE0-D4 are single points on those structures. The compound is taken to stay this crystal and to evaporate whole: melting, other crystal forms, the loss of a ligand and decomposition weren't calculated, so a value doesn't show that it can be sublimed. In a check against measurements, rev-vdW-DF2 met our marks for enthalpies and temperatures, but missed our mark for changes between like compounds. They're mostly halides, carbonyls, cyclopentadienyls and β-diketonates, with no amide or alkoxide. Some vibrations, single points and gases' shapes were redone after its first scores. On 69 measured crystals the enthalpy's mean error was 13% in rev-vdW-DF2, 13% in r²SCAN-D4, 19% in r²SCAN+rVV10 and 11% in PBE0-D4, with biases of +8%, +3%, +17% and +3%. Part of that is the measurements', as two of one compound differ by 13% on average, in the 39 that have several. In rev-vdW-DF2 the change between 92 like pairs was off by 14 kJ/mol (81% of its mean size), with the right sign in 40 of the 53 changes of 10 kJ/mol or more. On 29, the kelvins at which a measured pressure is reached were off by 8%, 12%, 8% and 12%, in that order of methods, and the pressures by a mean 1.0, 1.6, 1.0 and 1.7 powers of ten. For the 16 metal-organics, hypothetical packings included, log10 of the calculated pressure over the measured one averaged +1.2, +1.9, +0.1 and +2.4, and 9 M(acac)3's entropies of sublimation were 12 to 20% too high, which r²SCAN+rVV10's high enthalpies offset. Hypothetical packings were off by 24% in 25 enthalpies and 15% in 6 temperatures, in rev-vdW-DF2. The worst temperature, ZrBr4's, was off by -44%."], "members": [{"member": "Ce(C12H24N3)3 (C12H24N3 is CC(C)N=C([N-]C(C)C)N1CCCCC1) in P-1, COD 4131936", "rev-vdW-DF2": 187.5, "r²SCAN-D4": 161.7, "r²SCAN+rVV10": 194.5, "PBE0-D4": 150.7}, {"member": "Ce(C13H28N3)3 (C13H28N3 is CC(C)N=C([N-]C(C)C)N(C(C)C)C(C)C) in P2_1/c, COD 4131937", "rev-vdW-DF2": 184.4, "r²SCAN-D4": 155.6, "r²SCAN+rVV10": 191.4, "PBE0-D4": 143.0}], "agreement": {"margin": 2.0, "all methods": {"on_each_member's_sign": {"agree": 2, "disagree": 0}, "on_each_pair's_order": {"agree": 1, "disagree": 0}}, "r²SCAN-D4 against rev-vdW-DF2": {"on_each_member's_sign": {"agree": 2, "disagree": 0}, "on_each_pair's_order": {"agree": 1, "disagree": 0}, "mean_difference": -27.3, "mean_absolute_difference_as_percent_of_the_mean_size": 14.7, "mean_absolute_difference_in_changes_between_members_as_percent_of_their_mean_size": 96.8}, "r²SCAN+rVV10 against rev-vdW-DF2": {"on_each_member's_sign": {"agree": 2, "disagree": 0}, "on_each_pair's_order": {"agree": 1, "disagree": 0}, "mean_difference": 7.0, "mean_absolute_difference_as_percent_of_the_mean_size": 3.8, "mean_absolute_difference_in_changes_between_members_as_percent_of_their_mean_size": 0.0}, "PBE0-D4 against rev-vdW-DF2": {"on_each_member's_sign": {"agree": 2, "disagree": 0}, "on_each_pair's_order": {"agree": 1, "disagree": 0}, "mean_difference": -39.1, "mean_absolute_difference_as_percent_of_the_mean_size": 21.0, "mean_absolute_difference_in_changes_between_members_as_percent_of_their_mean_size": 148.4}}}]}